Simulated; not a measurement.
{"material": "monolayer ZrS₂ on Ta(100)", "family": "contacts to monolayer semiconductors", "design": {"channel": "ZrS2", "contact": "Ta", "face": "(100)"}, "system": "monolayer ZrS₂ on Ta(100)", "channel": "ZrS₂", "contact": "Ta", "contact_structure": "bcc", "contact_face": "(100)", "method": "One unstrained sheet on a slab of the contact, relaxed in r²SCAN+rVV10 by our DFT code, with 0.1 eV of Gaussian smearing, from a structure that the learned potential PET-MAD had chosen and relaxed. The free sheet's HSE06 band edges, with spin–orbit shifts from r²SCAN in VASP, are placed by the electrostatic potential at the sheet's innermost atoms. The values are the cells' weighted mean.", "check_against_measurements": {"summary": "Against published spectra of 18 monolayers on clean conductors (such as those of Bruix et al.), hole barriers were 0.20 eV off (root mean square, and 0.64 at worst), and the change from one channel to another 0.13 eV off, while three monolayer transistors' electron barriers (Xing et al. and Liu et al.) were 0.16 to 0.63 eV under the calculated ones. The change from one contact to another is much less sure: in those spectra it was 0.23 eV off, no better than predicting no change (0.20), and in devices, mostly of thicker flakes that were calculated as one sheet, it was 0.34 eV off against 0.42, a gain that rests on one laboratory's series, with only 5 of 14 large calculated changes measured at half their size or more. One more measured contact gave no result, as its relaxation didn't settle. A later comparison, with one spectrum each of MoSSe, WSSe, PtTe₂, phosphorene, arsenene and PbI₂ (such as that of Sakano et al.), was worse: their hole barriers were 0.38 eV off (0.73 for phosphorene), and a change of channel 0.41 eV, against 0.73 for predicting none. Beyond those, only the dichalcogenides of Mo and W, PtSe₂, InSe and GaSe were compared. The other properties, the metallic compounds and most of the other contacts weren't.", "properties": {"electron barrier": {"bar": "missed, with an error of 0.23 eV in a change of contact in spectra, against 0.20 for predicting no change, though it met the bar in devices and, over all the spectra, for a change of channel", "least_change_taken_as_resolved": "0.45 eV"}, "hole barrier": {"bar": "missed, with an error of 0.23 eV in a change of contact in spectra, against 0.20 for predicting no change, though it met the bar in devices and, over all the spectra, for a change of channel", "least_change_taken_as_resolved": "0.45 eV"}}, "failed": {"a barrier's change between two contacts, against spectra": "an error in a change of 0.23 eV, against a bar of 0.40 and 0.20 for predicting no change, though it beat that against devices"}}, "limits": "This is an ideal, clean and static contact to an undoped sheet, unlike a metal that is evaporated straight onto one. The free sheet's edges are moved rigidly, which leaves out the contact's screening of the gap and the mixing of their states. Barriers read from transistors can be far lower. Only pure Fe, Co and Ni have spin, and no charge density wave is looked for, though a contact's free top layer can relax into one. The sheet can shift one thin slab's work function by up to about 0.3 eV.", "caution": "Some of these results are doubtful; see the notes after them.", "definitions": "The electron barrier is the sheet's conduction edge less the Fermi level, and the hole barrier the Fermi level less its valence edge. The spacing is between the two facing planes of atoms. The work of separation parts the two without letting either relax.", "free_sheet": {"structure": "1T", "lattice_A": [3.678, 3.678], "ionisation_energy_eV": 7.059, "electron_affinity_eV": 5.073}, "values": {"electron_barrier_eV": 0.643, "hole_barrier_eV": 1.343, "work_function_of_slab_underside_eV": 3.97, "vacuum_level_change_on_adding_sheet_eV": 1.247, "rigid_work_of_separation_J_per_m2": 3.183, "spacing_between_outer_planes_A": 1.748}, "cells": [{"contact_thickness": "5 planes", "contact_strains": [0.023, -0.0335], "area_A2": 128.88, "weight": 0.5, "values": {"electron_barrier_eV": 0.641, "hole_barrier_eV": 1.345, "work_function_of_slab_underside_eV": 3.964, "vacuum_level_change_on_adding_sheet_eV": 1.252, "rigid_work_of_separation_J_per_m2": 3.183, "spacing_between_outer_planes_A": 1.748}, "largest_force_eV_per_A": 0.03, "structure_from_learned_potential": {"cell_A": [[-1.839, 9.556, 0.0], [-12.873, -3.185, 0.0], [0.0, 0.0, 25.616]], "symbols": ["Zr", "S", "S", "Zr", "S", "S", "Zr", "S", "S", "Zr", "S", "S", "Zr", "S", "S", "Zr", "S", "S", "Zr", "S", "S", "Zr", "S", "S", "Zr", "S", "S", "Zr", "S", "S", "Zr", "S", "S", "Ta", "Ta", "Ta", "Ta", "Ta", "Ta", "Ta", "Ta", "Ta", "Ta", "Ta", "Ta", "Ta", "Ta", "Ta", "Ta", "Ta", "Ta", "Ta", "Ta", "Ta", "Ta", "Ta", "Ta", "Ta", "Ta", "Ta", "Ta", "Ta", "Ta", "Ta", "Ta", "Ta", "Ta", "Ta", "Ta", "Ta", "Ta", "Ta", "Ta", "Ta", "Ta", "Ta", "Ta", "Ta", "Ta", "Ta", "Ta", "Ta", "Ta", "Ta", "Ta", "Ta", "Ta", "Ta", "Ta", "Ta", "Ta", "Ta", "Ta"], "positions_A": [[-20.726, 4.438, 17.331], [-21.049, 6.723, 18.27], [-19.212, 5.534, 15.547], [-22.819, 7.755, 16.512], [-22.778, 9.703, 18.183], [-20.553, 8.778, 15.406], [-17.211, 4.53, 17.059], [-17.007, 6.686, 18.35], [-15.702, 5.38, 15.262], [-18.981, 7.647, 17.1], [-19.12, 9.758, 18.548], [-17.218, 8.851, 15.497], [-20.888, 10.849, 16.998], [-20.788, 12.908, 18.616], [-18.945, 11.857, 15.68], [-13.5, 4.402, 16.529], [-13.429, 6.523, 17.989], [-11.549, 5.538, 15.234], [-15.235, 7.613, 16.599], [-15.106, 9.675, 18.131], [-13.469, 8.411, 14.689], [-17.171, 10.832, 17.362], [-17.038, 13.109, 18.361], [-15.694, 11.606, 15.386], [-9.717, 4.44, 16.626], [-9.954, 6.577, 18.167], [-7.882, 5.927, 15.476], [-11.69, 7.734, 16.618], [-11.694, 9.828, 17.972], [-10.019, 8.988, 14.664], [-13.485, 10.709, 16.376], [-13.469, 12.841, 17.831], [-10.888, 12.402, 14.531], [-10.933, 4.013, 13.458], [-7.665, 4.732, 13.392], [-4.44, 5.578, 13.273], [-1.28, 6.433, 13.317], [-10.203, 0.744, 13.7], [-7.073, 1.554, 13.46], [-3.978, 2.394, 13.528], [-0.726, 3.237, 13.738], [-9.67, -2.343, 13.45], [-6.209, -1.676, 13.645], [-3.083, -0.852, 13.536], [0.056, 0.09, 13.428], [-9.554, 5.965, 11.876], [-6.344, 6.784, 11.836], [-3.152, 7.58, 11.756], [-12.812, 5.193, 11.782], [-8.986, 2.768, 11.809], [-5.754, 3.581, 11.792], [-2.536, 4.353, 11.859], [-12.188, 1.979, 11.917], [-8.314, -0.429, 11.86], [-5.092, 0.363, 11.905], [-1.942, 1.212, 11.917], [-11.595, -1.123, 11.863], [-6.437, -1.593, 10.148], [-3.218, -0.796, 10.148], [0.0, 0.0, 10.148], [-9.655, -2.389, 10.148], [-7.663, 4.778, 10.148], [-4.444, 5.574, 10.148], [-1.226, 6.371, 10.148], [-10.881, 3.982, 10.148], [-7.05, 1.593, 10.148], [-3.831, 2.389, 10.148], [-0.613, 3.185, 10.148], [-10.268, 0.796, 10.148], [-5.134, 0.398, 8.462], [-1.916, 1.194, 8.462], [-11.571, -1.194, 8.462], [-8.352, -0.398, 8.462], [-6.36, 6.769, 8.462], [-3.142, 7.565, 8.462], [-12.797, 5.176, 8.462], [-9.578, 5.972, 8.462], [-5.747, 3.584, 8.462], [-2.529, 4.38, 8.462], [-12.184, 1.991, 8.462], [-8.965, 2.787, 8.462], [-3.831, 2.389, 7.0], [-0.613, 3.185, 7.0], [-10.268, 0.796, 7.0], [-7.05, 1.593, 7.0], [-3.218, -0.796, 7.0], [0.0, 0.0, 7.0], [-9.655, -2.389, 7.0], [-6.437, -1.593, 7.0], [-4.444, 5.574, 7.0], [-1.226, 6.371, 7.0], [-10.881, 3.982, 7.0], [-7.663, 4.778, 7.0]]}, "structure_after_dft": {"cell_A": [[-1.839, 9.556, 0.0], [-12.873, -3.185, 0.0], [0.0, 0.0, 25.616]], "symbols": ["Zr", "S", "S", "Zr", "S", "S", "Zr", "S", "S", "Zr", "S", "S", "Zr", "S", "S", "Zr", "S", "S", "Zr", "S", "S", "Zr", "S", "S", "Zr", "S", "S", "Zr", "S", "S", "Zr", "S", "S", "Ta", "Ta", "Ta", "Ta", "Ta", "Ta", "Ta", "Ta", "Ta", "Ta", "Ta", "Ta", "Ta", "Ta", "Ta", "Ta", "Ta", "Ta", "Ta", "Ta", "Ta", "Ta", "Ta", "Ta", "Ta", "Ta", "Ta", "Ta", "Ta", "Ta", "Ta", "Ta", "Ta", "Ta", "Ta", "Ta", "Ta", "Ta", "Ta", "Ta", "Ta", "Ta", "Ta", "Ta", "Ta", "Ta", "Ta", "Ta", "Ta", "Ta", "Ta", "Ta", "Ta", "Ta", "Ta", "Ta", "Ta", "Ta", "Ta", "Ta"], "positions_A": [[-20.718, 4.437, 17.342], [-21.047, 6.741, 18.269], [-19.169, 5.565, 15.623], [-22.788, 7.694, 16.443], [-22.76, 9.714, 18.101], [-20.496, 8.759, 15.443], [-17.163, 4.565, 17.147], [-16.983, 6.744, 18.361], [-15.73, 5.422, 15.3], [-18.977, 7.735, 17.222], [-19.066, 9.851, 18.594], [-17.234, 8.893, 15.537], [-20.86, 10.918, 17.014], [-20.771, 12.934, 18.651], [-18.955, 11.949, 15.687], [-13.547, 4.472, 16.506], [-13.393, 6.575, 17.932], [-11.544, 5.513, 15.2], [-15.181, 7.653, 16.528], [-15.118, 9.688, 18.113], [-13.471, 8.435, 14.638], [-17.138, 10.894, 17.345], [-16.996, 13.13, 18.409], [-15.68, 11.666, 15.38], [-9.752, 4.43, 16.59], [-9.976, 6.6, 18.077], [-7.846, 5.926, 15.502], [-11.68, 7.824, 16.472], [-11.668, 9.847, 17.94], [-9.986, 8.972, 14.646], [-13.519, 10.639, 16.346], [-13.465, 12.845, 17.751], [-10.89, 12.37, 14.515], [-10.89, 4.024, 13.377], [-7.65, 4.796, 13.381], [-4.446, 5.549, 13.214], [-1.273, 6.384, 13.247], [-10.215, 0.716, 13.663], [-7.014, 1.519, 13.497], [-3.935, 2.385, 13.521], [-0.764, 3.252, 13.751], [-9.64, -2.348, 13.449], [-6.191, -1.671, 13.635], [-3.156, -0.803, 13.532], [0.012, 0.102, 13.447], [-9.549, 5.961, 11.842], [-6.355, 6.778, 11.819], [-3.183, 7.563, 11.764], [-12.834, 5.189, 11.794], [-8.96, 2.776, 11.822], [-5.749, 3.588, 11.791], [-2.521, 4.353, 11.814], [-12.171, 1.992, 11.879], [-8.311, -0.417, 11.882], [-5.085, 0.375, 11.87], [-1.937, 1.222, 11.894], [-11.609, -1.137, 11.876], [-6.437, -1.593, 10.16], [-3.218, -0.796, 10.16], [0.0, 0.0, 10.16], [-9.655, -2.389, 10.16], [-7.663, 4.778, 10.16], [-4.444, 5.574, 10.16], [-1.226, 6.371, 10.16], [-10.881, 3.982, 10.16], [-7.05, 1.593, 10.16], [-3.831, 2.389, 10.16], [-0.613, 3.185, 10.16], [-10.268, 0.796, 10.16], [-5.134, 0.398, 8.484], [-1.916, 1.194, 8.484], [-11.571, -1.194, 8.484], [-8.352, -0.398, 8.484], [-6.36, 6.769, 8.484], [-3.142, 7.565, 8.484], [-12.797, 5.176, 8.484], [-9.578, 5.972, 8.484], [-5.747, 3.584, 8.484], [-2.529, 4.38, 8.484], [-12.184, 1.991, 8.484], [-8.965, 2.787, 8.484], [-3.831, 2.389, 7.025], [-0.613, 3.185, 7.025], [-10.268, 0.796, 7.025], [-7.05, 1.593, 7.025], [-3.218, -0.796, 7.025], [0.0, 0.0, 7.025], [-9.655, -2.389, 7.025], [-6.437, -1.593, 7.025], [-4.444, 5.574, 7.025], [-1.226, 6.371, 7.025], [-10.881, 3.982, 7.025], [-7.663, 4.778, 7.025]]}}, {"contact_thickness": "6 planes", "contact_strains": [0.023, -0.0335], "area_A2": 128.88, "weight": 0.5, "values": {"electron_barrier_eV": 0.644, "hole_barrier_eV": 1.342, "work_function_of_slab_underside_eV": 3.976, "vacuum_level_change_on_adding_sheet_eV": 1.242, "rigid_work_of_separation_J_per_m2": 3.183, "spacing_between_outer_planes_A": 1.747}, "largest_force_eV_per_A": 0.013, "structure_from_learned_potential": {"cell_A": [[-1.839, 9.556, 0.0], [-12.873, -3.185, 0.0], [0.0, 0.0, 27.29]], "symbols": ["Zr", "S", "S", "Zr", "S", "S", "Zr", "S", "S", "Zr", "S", "S", "Zr", "S", "S", "Zr", "S", "S", "Zr", "S", "S", "Zr", "S", "S", "Zr", "S", "S", "Zr", "S", "S", "Zr", "S", "S", "Ta", "Ta", "Ta", "Ta", "Ta", "Ta", "Ta", "Ta", "Ta", "Ta", "Ta", "Ta", "Ta", "Ta", "Ta", "Ta", "Ta", "Ta", "Ta", "Ta", "Ta", "Ta", "Ta", "Ta", "Ta", "Ta", "Ta", "Ta", "Ta", "Ta", "Ta", "Ta", "Ta", "Ta", "Ta", "Ta", "Ta", "Ta", "Ta", "Ta", "Ta", "Ta", "Ta", "Ta", "Ta", "Ta", "Ta", "Ta", "Ta", "Ta", "Ta", "Ta", "Ta", "Ta", "Ta", "Ta", "Ta", "Ta", "Ta", "Ta", "Ta", "Ta", "Ta", "Ta", "Ta", "Ta", "Ta", "Ta", "Ta", "Ta", "Ta", "Ta"], "positions_A": [[-20.721, 4.428, 19.006], [-21.043, 6.713, 19.939], [-19.214, 5.522, 17.215], [-22.816, 7.75, 18.189], [-22.779, 9.694, 19.865], [-20.554, 8.772, 17.079], [-17.21, 4.51, 18.713], [-17.002, 6.665, 20.005], [-15.691, 5.338, 16.911], [-18.976, 7.635, 18.764], [-19.115, 9.738, 20.222], [-17.217, 8.843, 17.164], [-20.888, 10.839, 18.682], [-20.781, 12.9, 20.29], [-18.941, 11.824, 17.36], [-13.493, 4.389, 18.192], [-13.431, 6.511, 19.652], [-11.54, 5.536, 16.906], [-15.238, 7.587, 18.252], [-15.103, 9.648, 19.793], [-13.465, 8.411, 16.359], [-17.167, 10.817, 19.039], [-17.036, 13.098, 20.024], [-15.691, 11.589, 17.059], [-9.714, 4.435, 18.304], [-9.952, 6.571, 19.844], [-7.879, 5.917, 17.151], [-11.687, 7.723, 18.292], [-11.692, 9.818, 19.647], [-10.018, 8.983, 16.335], [-13.484, 10.697, 18.05], [-13.467, 12.828, 19.502], [-10.889, 12.398, 16.205], [-10.934, 4.007, 15.138], [-7.664, 4.724, 15.068], [-4.443, 5.587, 14.956], [-1.29, 6.444, 15.006], [-10.202, 0.743, 15.376], [-7.075, 1.548, 15.136], [-3.983, 2.393, 15.203], [-0.726, 3.234, 15.414], [-9.668, -2.344, 15.126], [-6.203, -1.681, 15.323], [-3.074, -0.856, 15.214], [0.064, 0.094, 15.103], [-9.554, 5.961, 13.541], [-6.344, 6.783, 13.499], [-3.152, 7.581, 13.412], [-12.811, 5.19, 13.441], [-8.988, 2.766, 13.473], [-5.752, 3.583, 13.453], [-2.54, 4.356, 13.527], [-12.192, 1.981, 13.582], [-8.313, -0.432, 13.521], [-5.091, 0.362, 13.57], [-1.941, 1.211, 13.579], [-11.592, -1.122, 13.526], [-6.437, -1.593, 11.864], [-3.218, -0.796, 11.864], [0.0, 0.0, 11.864], [-9.655, -2.389, 11.864], [-7.663, 4.778, 11.864], [-4.444, 5.574, 11.864], [-1.226, 6.371, 11.864], [-10.881, 3.982, 11.864], [-7.05, 1.593, 11.864], [-3.831, 2.389, 11.864], [-0.613, 3.185, 11.864], [-10.268, 0.796, 11.864], [-5.134, 0.398, 10.139], [-1.916, 1.194, 10.139], [-11.571, -1.194, 10.139], [-8.352, -0.398, 10.139], [-6.36, 6.769, 10.139], [-3.142, 7.565, 10.139], [-12.797, 5.176, 10.139], [-9.578, 5.972, 10.139], [-5.747, 3.584, 10.139], [-2.529, 4.38, 10.139], [-12.184, 1.991, 10.139], [-8.965, 2.787, 10.139], [-3.831, 2.389, 8.464], [-0.613, 3.185, 8.464], [-10.268, 0.796, 8.464], [-7.05, 1.593, 8.464], [-3.218, -0.796, 8.464], [0.0, 0.0, 8.464], [-9.655, -2.389, 8.464], [-6.437, -1.593, 8.464], [-4.444, 5.574, 8.464], [-1.226, 6.371, 8.464], [-10.881, 3.982, 8.464], [-7.663, 4.778, 8.464], [-2.529, 4.38, 7.0], [-12.184, 1.991, 7.0], [-8.965, 2.787, 7.0], [-5.747, 3.584, 7.0], [-1.916, 1.194, 7.0], [-11.571, -1.194, 7.0], [-8.352, -0.398, 7.0], [-5.134, 0.398, 7.0], [-3.142, 7.565, 7.0], [-12.797, 5.176, 7.0], [-9.578, 5.972, 7.0], [-6.36, 6.769, 7.0]]}, "structure_after_dft": {"cell_A": [[-1.839, 9.556, 0.0], [-12.873, -3.185, 0.0], [0.0, 0.0, 27.29]], "symbols": ["Zr", "S", "S", "Zr", "S", "S", "Zr", "S", "S", "Zr", "S", "S", "Zr", "S", "S", "Zr", "S", "S", "Zr", "S", "S", "Zr", "S", "S", "Zr", "S", "S", "Zr", "S", "S", "Zr", "S", "S", "Ta", "Ta", "Ta", "Ta", "Ta", "Ta", "Ta", "Ta", "Ta", "Ta", "Ta", "Ta", "Ta", "Ta", "Ta", "Ta", "Ta", "Ta", "Ta", "Ta", "Ta", "Ta", "Ta", "Ta", "Ta", "Ta", "Ta", "Ta", "Ta", "Ta", "Ta", "Ta", "Ta", "Ta", "Ta", "Ta", "Ta", "Ta", "Ta", "Ta", "Ta", "Ta", "Ta", "Ta", "Ta", "Ta", "Ta", "Ta", "Ta", "Ta", "Ta", "Ta", "Ta", "Ta", "Ta", "Ta", "Ta", "Ta", "Ta", "Ta", "Ta", "Ta", "Ta", "Ta", "Ta", "Ta", "Ta", "Ta", "Ta", "Ta", "Ta", "Ta"], "positions_A": [[-20.692, 4.433, 19.005], [-21.035, 6.738, 19.926], [-19.154, 5.568, 17.284], [-22.786, 7.709, 18.119], [-22.761, 9.717, 19.762], [-20.486, 8.754, 17.111], [-17.148, 4.564, 18.804], [-16.964, 6.741, 20.022], [-15.715, 5.405, 16.958], [-18.965, 7.727, 18.884], [-19.054, 9.845, 20.264], [-17.229, 8.897, 17.194], [-20.852, 10.914, 18.689], [-20.752, 12.93, 20.318], [-18.933, 11.928, 17.368], [-13.551, 4.463, 18.208], [-13.39, 6.58, 19.601], [-11.571, 5.504, 16.856], [-15.185, 7.649, 18.18], [-15.095, 9.678, 19.776], [-13.467, 8.44, 16.296], [-17.124, 10.877, 19.025], [-16.99, 13.117, 20.09], [-15.663, 11.654, 17.052], [-9.734, 4.414, 18.2], [-9.962, 6.595, 19.709], [-7.824, 5.932, 17.16], [-11.676, 7.809, 18.137], [-11.647, 9.832, 19.607], [-9.989, 8.977, 16.302], [-13.495, 10.645, 18.017], [-13.448, 12.849, 19.412], [-10.876, 12.36, 16.175], [-10.887, 4.005, 15.054], [-7.657, 4.779, 15.052], [-4.455, 5.57, 14.915], [-1.286, 6.409, 14.95], [-10.221, 0.737, 15.313], [-7.006, 1.536, 15.155], [-3.94, 2.384, 15.169], [-0.765, 3.242, 15.397], [-9.638, -2.348, 15.106], [-6.186, -1.664, 15.285], [-3.15, -0.83, 15.181], [0.017, 0.092, 15.104], [-9.545, 5.964, 13.496], [-6.353, 6.779, 13.477], [-3.174, 7.566, 13.42], [-12.827, 5.186, 13.451], [-8.964, 2.774, 13.468], [-5.744, 3.586, 13.452], [-2.53, 4.36, 13.483], [-12.187, 1.991, 13.542], [-8.311, -0.416, 13.533], [-5.084, 0.374, 13.529], [-1.934, 1.215, 13.544], [-11.604, -1.139, 13.528], [-6.437, -1.593, 11.875], [-3.218, -0.796, 11.875], [0.0, 0.0, 11.875], [-9.655, -2.389, 11.875], [-7.663, 4.778, 11.875], [-4.444, 5.574, 11.875], [-1.226, 6.371, 11.875], [-10.881, 3.982, 11.875], [-7.05, 1.593, 11.875], [-3.831, 2.389, 11.875], [-0.613, 3.185, 11.875], [-10.268, 0.796, 11.875], [-5.134, 0.398, 10.147], [-1.916, 1.194, 10.147], [-11.571, -1.194, 10.147], [-8.352, -0.398, 10.147], [-6.36, 6.769, 10.147], [-3.142, 7.565, 10.147], [-12.797, 5.176, 10.147], [-9.578, 5.972, 10.147], [-5.747, 3.584, 10.147], [-2.529, 4.38, 10.147], [-12.184, 1.991, 10.147], [-8.965, 2.787, 10.147], [-3.831, 2.389, 8.498], [-0.613, 3.185, 8.498], [-10.268, 0.796, 8.498], [-7.05, 1.593, 8.498], [-3.218, -0.796, 8.498], [0.0, 0.0, 8.498], [-9.655, -2.389, 8.498], [-6.437, -1.593, 8.498], [-4.444, 5.574, 8.498], [-1.226, 6.371, 8.498], [-10.881, 3.982, 8.498], [-7.663, 4.778, 8.498], [-2.529, 4.38, 7.036], [-12.184, 1.991, 7.036], [-8.965, 2.787, 7.036], [-5.747, 3.584, 7.036], [-1.916, 1.194, 7.036], [-11.571, -1.194, 7.036], [-8.352, -0.398, 7.036], [-5.134, 0.398, 7.036], [-3.142, 7.565, 7.036], [-12.797, 5.176, 7.036], [-9.578, 5.972, 7.036], [-6.36, 6.769, 7.036]]}}], "notes_on_the_results": {"notes": ["in the first cell, the atoms of the sheet's lowest plane lie from 1.04 to 2.21 Å over the contact's top plane, and the barriers are means over places that differ by up to 0.78 eV", "in the second cell, the atoms of the sheet's lowest plane lie from 1.03 to 2.23 Å over the contact's top plane, and the barriers are means over places that differ by up to 0.75 eV", "a bond in the sheet has changed by over 10%, so the barriers only say where the free sheet's edges would lie"]}, "run_times": ["starting structure from the learned potential PET-MAD, 2 runs (93 to 105 atoms): 85 to 98 s each on 16 vCPUs (AMD EPYC).", "r²SCAN+rVV10 relaxation in our DFT code (93 atoms): 840 s on 16 vCPUs (Intel Xeon).", "r²SCAN+rVV10 single point in our DFT code, 2 runs (93 to 105 atoms): 89 to 145 s each on 60 vCPUs (Intel Xeon).", "r²SCAN+rVV10 single points on the whole and its two parts in our DFT code (93 atoms): 496 s on 16 vCPUs (Intel Xeon).", "r²SCAN+rVV10 relaxation in our DFT code (105 atoms): 404 s on 60 vCPUs (AMD EPYC).", "r²SCAN+rVV10 single points on the whole and its two parts in our DFT code (105 atoms): 266 s on 60 vCPUs (Intel Xeon)."]}